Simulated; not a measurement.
{"material": "amorphous Sb₁₉S₄₃Se₃₈", "nominal_atomic_percent": {"S": 43.0, "Sb": 19.0, "Se": 38.0}, "how_its_cells_were_made": "A learned potential (a NEP) cooled 6 melts of about 100 atoms (starting temperature 1200 K) at 0.7 K/ps, under 0.3 GPa, and another, PET-MAD, annealed them. VASP, in r²SCAN+rVV10 without spin, then relaxed each glass's atoms and volume at 0 K. The melts were cooled under a load, which was chosen to bring six trial glasses near their measured densities. So fast a quench leaves more disorder than a real glass has, and the composition may really crystallise or unmix.", "cell": "Number 6 of 6. One cell's values scatter about the glass's.", "atoms_in_the_cell": {"S": 44, "Sb": 20, "Se": 39}, "structure": {"method": "A learned potential's quench, last relaxed in r²SCAN+rVV10 by our DFT code.", "cubic_cell_side_angstrom": 14.439, "positions_angstrom": {"S": [[3.8, 5.25, 1.49], [3.77, 8.85, 0.94], [7.06, 11.95, 8.37], [10.9, 12.25, 8.38], [4.31, 11.36, 3.44], [13.56, 0.81, 0.26], [8.1, 7.03, 8.08], [9.02, 9.83, 6.27], [13.38, 6.33, 6.24], [8.29, 11.86, 1.41], [11.28, 14.39, 3.18], [6.95, 3.88, 0.24], [4.25, 3.52, 12.69], [11.22, 7.3, 0.94], [12.81, 10.04, 11.63], [1.39, 3.62, 5.06], [2.61, 13.71, 9.36], [9.04, 5.3, 3.07], [5.7, 10.06, 12.98], [1.25, 8.85, 12.34], [7.99, 8.76, 2.51], [4.67, 0.71, 14.38], [14.28, 3.29, 8.31], [4.29, 8.63, 13.4], [4.92, 4.37, 9.12], [3.72, 0.46, 3.99], [9.5, 13.75, 13.12], [3.44, 12.06, 6.56], [8.66, 13.42, 5.66], [4.38, 10.69, 5.4], [7.23, 4.58, 5.89], [1.82, 9.48, 1.09], [0.96, 0.34, 8.98], [1.28, 5.28, 12.52], [9.36, 10.19, 1.95], [11.13, 0.75, 10.3], [11.68, 8.54, 8.52], [13.79, 8.62, 12.93], [13.24, 3.0, 2.88], [3.84, 3.28, 2.09], [8.26, 0.86, 12.57], [1.07, 8.78, 4.74], [13.92, 0.75, 5.8], [4.72, 8.06, 8.79]], "Sb": [[5.64, 13.45, 3.5], [11.53, 7.38, 10.77], [13.47, 3.18, 5.42], [1.79, 11.98, 1.12], [13.84, 5.73, 8.57], [13.01, 12.9, 14.18], [11.03, 7.09, 6.67], [9.18, 10.59, 8.63], [8.2, 0.87, 7.12], [14.21, 4.21, 14.22], [6.91, 4.12, 3.48], [8.96, 5.52, 0.61], [11.03, 12.86, 5.96], [2.15, 3.39, 7.4], [6.88, 8.18, 9.96], [3.42, 6.44, 10.04], [10.5, 2.33, 3.37], [7.97, 1.67, 0.54], [13.69, 0.5, 2.75], [6.15, 3.93, 11.08]], "Se": [[4.32, 11.31, 9.96], [7.87, 1.69, 3.7], [11.05, 4.79, 8.28], [0.25, 6.29, 1.33], [5.31, 5.66, 6.22], [2.51, 0.8, 14.24], [12.03, 5.22, 13.09], [1.34, 8.45, 10.14], [12.53, 6.34, 2.32], [12.83, 3.64, 11.51], [10.84, 2.27, 11.81], [12.74, 13.81, 11.08], [13.79, 11.9, 2.1], [7.28, 8.47, 6.59], [5.32, 13.24, 0.88], [0.82, 12.21, 13.15], [13.52, 8.83, 3.54], [10.39, 2.6, 0.78], [4.68, 2.01, 5.27], [5.59, 0.82, 7.11], [1.26, 11.97, 6.08], [1.89, 2.41, 1.56], [3.1, 6.34, 3.3], [7.53, 13.87, 9.28], [12.14, 0.49, 7.09], [2.01, 11.48, 9.76], [5.05, 7.1, 4.35], [10.92, 10.48, 12.61], [2.33, 3.55, 11.62], [11.82, 9.36, 4.89], [6.75, 6.39, 11.85], [7.3, 7.64, 0.74], [0.71, 9.76, 6.63], [0.12, 0.83, 11.0], [2.09, 6.03, 7.76], [4.75, 11.91, 12.19], [9.59, 8.47, 12.14], [8.26, 11.98, 13.6], [9.8, 5.49, 10.14]]}}, "density": {"method": "The volume that VASP's r²SCAN+rVV10 gave after the learned potential's quench.", "known_error": "It was about 4% under the measured density in 32 chalcogenide glasses and films.", "g_per_cm3": 3.82}, "thermal_conductivity": {"method": "Calculated by the harmonic theory of Allen and Feldman, in r²SCAN+rVV10 without spin, by our plane-wave PAW DFT code. That relaxed the cell's atoms again at its volume, to 0.003 eV/Å, and found its force constants by perturbation theory, at 300 eV and Γ. They were interpolated to 4×4×4 wavevectors. The long-ranged forces of the Born charges are left out in this cell, where the filled and empty levels at that k-point, which may be a defect's, lie within 0.5 eV, and the levels there are smeared by 0.05 eV. A mode's diffusivity sums its couplings to the others by the heat flux, and we gave that sum's delta function a Gaussian's standard deviation of 0.42 meV, which is four spacings of the lower half of the modes. The modes have Bose–Einstein statistics, and the structure is frozen at every temperature. Anharmonicity, the long free paths of sound waves, any electrons' heat and a film's interfaces are left out.", "known_error": "It usually reads low, and it failed its check on changes. For about 35 chalcogenide glasses and films at room temperature, it gave a median of about 0.75 of the measured value, and 0.6 to 1.15 for eight in ten. Most bulk selenides read about 0.7, as did Ge₂Sb₂Te₅, the best-measured film, while one laboratory's films and two Te-rich glasses mostly read high. It followed the changes among bulk Ge–Ga–Se glasses, but among like tellurides it did worse than assuming none. Other temperatures are unchecked, and many such glasses soften or crystallise below 600 K.", "at_300_k_w_per_m_k": 0.135, "along_x_y_and_z_at_300_k_w_per_m_k": [0.138, 0.15, 0.116], "by_temperature_w_per_m_k": {"100 K": 0.124, "150 K": 0.13, "200 K": 0.132, "250 K": 0.134, "300 K": 0.135, "400 K": 0.135, "500 K": 0.136, "600 K": 0.136}}, "run_times": ["r²SCAN+rVV10 relaxation, perturbation theory and Allen–Feldman sums in our DFT code (103 atoms): 994 s on 16 vCPUs (AMD EPYC)."]}